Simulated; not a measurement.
{"formula": "Na2YCuF8", "space_group": "P-1", "property": "electric field gradients and quadrupole couplings", "method": {"name": "r²SCAN", "program": "dft", "known_error": "In our tests on 74 crystals, 83 quadrupole couplings of various elements lay typically 10% from the measured ones, and within 25% four times in five, though small ones can be far off."}, "notes": ["The gradients are for atoms at rest. Vzz is the tensor's principal value of largest size. A coupling is the size of eQVzz/h, for the isotope's tabulated quadrupole moment Q (Stone, IAEA, INDC(NDS)-0833, 2021). A site's number counts its element's sites in the structure's order.", "The remaining notes are on the crystal's structure and ground state.", "In our tests on oxides and fluorides of Cu or Ag that is beyond divalent, the gap in r²SCAN was typically 45 to 65% narrower than HSE06's, which may itself be too wide."], "caution": "Some of these results are doubtful; see the notes after them.", "values": {"sites": {"Na": {"Vzz_1e21_V_per_m2": -0.66, "asymmetry": 0.43, "isotope": "23Na", "quadrupole_coupling_size_MHz": 1.65, "highest_NQR_line_MHz": 0.849}, "Y": {"Vzz_1e21_V_per_m2": 13.1, "asymmetry": 0.4}, "Cu": {"Vzz_1e21_V_per_m2": -23.6, "asymmetry": 0.03, "Vzz_axis": "at 90° to its shortest bond (to F)", "isotope": "63Cu", "quadrupole_coupling_size_MHz": 125, "highest_NQR_line_MHz": 62.7}, "F1": {"Vzz_1e21_V_per_m2": -1.18, "asymmetry": 0.86}, "F2": {"Vzz_1e21_V_per_m2": 20.8, "asymmetry": 0.13}, "F3": {"Vzz_1e21_V_per_m2": 20.5, "asymmetry": 0.15}, "F4": {"Vzz_1e21_V_per_m2": -2.38, "asymmetry": 0.83}}}, "structure": {"cell": {"a": 3.562, "b": 4.934, "c": 9.408, "alpha": 93.9, "beta": 90.05, "gamma": 92.09}, "sites": [["Na", "2i", 0.498, 0.4761, 0.7265], ["Y", "1a", 0, 0, 0], ["Cu", "1b", 0, 0, 0.5], ["F", "2i", 0.0083, 0.6766, 0.837], ["F", "2i", 0.025, 0.82, 0.3338], ["F", "2i", 0.3598, 0.2327, 0.4533], ["F", "2i", 0.4932, 0.8133, 0.0936]], "relaxed_in": "r²SCAN", "starting_structure": "a calculated one from the Alexandria database"}, "ground_state": {"method": "r²SCAN", "program": "dft", "energy_above_hull_meV_per_atom": 91, "magnetic_order": "none"}, "notes_on_the_results": {"notes": ["By Löwdin's projections, Cu's d orbitals hold 8.95 electrons, and dxy + dx²−y² − (dxz + dyz)/2 − dz² is −0.90, with z along the axis of Vzz. These counts move charge from anions to cations, so they compare only between sites with like neighbours, and to about 0.03 electron. A positive imbalance makes Vzz more positive, but uneven p orbitals, which aren't counted, often outweigh it.", "Where the asymmetry is near 1, Vzz's sign and axis say little."]}, "run_times": {"this_property": ["r²SCAN single point with electric field gradients (12 atoms, 240 k-points): 5 s on 16 vCPUs (AMD EPYC).", "r²SCAN single point (12 atoms, 240 k-points): 7 s on 16 vCPUs (AMD EPYC).", "Together these used 3.2 vCPU-minutes."]}}